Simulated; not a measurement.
{"formula": "TiPd2Pt", "space_group": "P4/mmm", "property": "orbital make-up of the electronic states", "method": {"name": "r²SCAN, with Löwdin's projections of the states", "program": "our DFT code", "known_error": "In our tests on 61 crystals, our DFT code and VASP agreed within 0.05 eV on a centre and 1 point on a share nine times in ten, but another choice of orbitals often changes a share by 10 to 60% of itself, and typically moves a centre by 0.1 eV, or by 0.3 for an early metal's d and 0.7 for a metal's p."}, "notes": ["Our DFT code projects the states on free atoms' orbitals, made orthogonal by Löwdin's method, and our own script averages over energy, so counts and shares are approximate.", "A shell's centre is the mean energy of the middle 80% of its filled states, over all its element's atoms, and its marks are the means around their 10% and 90% points. Its count includes its share of the bonds, so a formally empty shell has one too.", "Energies are from the Fermi level, and states are counted down to −12 eV, or −17 for Ti 3d. A shell may have gaps between its marks, so its centre is a mean and needn't be a level. Weight in a distant band can pull a mark far out, and the centre too.", "Densities of states are of both spins, and are converged to about 5%, except beside narrow peaks and in dips. Those at the Fermi level are averaged over about 0.1 eV, so beside a steep edge they take in its tail.", "The rest of the states lies in shells that aren't named, such as most elements' outer s, or in no orbital, as between the atoms. Most metals' empty p shells aren't projected on, so their neighbours' counts and shares take in part of that weight.", "These states are calculated without spin–orbit coupling, which would split Pt 5d."], "values": {"filled_shells": {"Ti 3d": {"electrons_per_atom": 2.7, "centre_eV": -3.25, "lower_mark_eV": -5.9, "upper_mark_eV": -1.0}, "Pd 4d": {"electrons_per_atom": 9.2, "centre_eV": -3.81, "lower_mark_eV": -5.9, "upper_mark_eV": -1.7}, "Pt 5d": {"electrons_per_atom": 9.0, "centre_eV": -4.05, "lower_mark_eV": -5.9, "upper_mark_eV": -1.7}}, "states_at_the_fermi_level_per_eV_per_atom": 0.22, "mean_states_per_eV_per_atom_in_ranges_from_the_fermi_level": {"−1.5 to 0 eV": 0.51, "−0.3 to 0 eV": 0.1, "0 to 0.3 eV": 0.93, "0 to 1.5 eV": 1.44}, "shares_at_the_fermi_level_percent": {"Ti 3d": 69, "Pd 4d": 13, "Pt 5d": 6, "the rest": 12}, "states_at_the_fermi_level_per_eV_per_atom_of_its_element": {"Ti 3d": 0.61, "Pd 4d": 0.058, "Pt 5d": 0.052}}, "structure": {"cell": {"a": 3.874, "c": 3.956}, "sites": [["Ti", "1a", 0, 0, 0], ["Pd", "2e", 0, 0.5, 0.5], ["Pt", "1c", 0.5, 0.5, 0]], "relaxed_in": "r²SCAN", "starting_structure": "a calculated one from the Alexandria database"}, "ground_state": {"method": "r²SCAN", "program": "our DFT code", "energy_above_hull_meV_per_atom": 12, "magnetic_order": "none"}, "notes_on_the_results": {"notes": ["Within 1.5 eV of the Fermi level the density of states, per eV and atom and averaged over about 0.1 eV, is highest (2.38) at +0.45 eV. It stays above half of that from +0.18 to +1.08 eV. Within 1.5 eV of the Fermi level it is lowest (0.065) at −0.25 eV."]}, "run_times": {"this_property": ["Our DFT code, r²SCAN single point with density of states (4 atoms, 9×9×9 k-mesh, 17×17×17 k-mesh for the density of states): 21 s on 4 vCPUs (AMD EPYC)."]}}